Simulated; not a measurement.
{"formula": "Ba2LuNbO6", "space_group": "Fm-3m", "property": "effective masses", "method": {"name": "r²SCAN without spin–orbit coupling or phonons, as the bare bands' conductivity masses, averaged over each edge's carriers at 300 K", "program": "The DFT code and BoltzTraP2 26.3.1", "known_error": "In our tests against HSE06 with spin–orbit coupling, r²SCAN's mean masses were 8% off for the electrons of 12 semiconductors and 13% off for the holes of nine, which were mostly too light."}, "notes": ["The distance to the next band is the least at one k-point, among the states within 0.1 eV of the edge.", "r²SCAN puts lutetium's filled 4f level too high, so it may form the valence top here or mix into it, where a real crystal's doesn't.", "Coordinates of k are in the reciprocal axes of the conventional cell.", "The remaining notes are on the crystal's structure and ground state.", "In a wide-gap oxide of Ti, V, Nb, Ta, Mo or W, the gap in r²SCAN is typically 0 to 15% below the measured edge of absorption, by our tests."], "structure": {"cell": {"a": 8.386}, "sites": [["Ba", "8c", 0.25, 0.25, 0.25], ["Lu", "4a", 0, 0, 0], ["Nb", "4b", 0.5, 0.5, 0.5], ["O", "24e", 0.2619, 0, 0]], "relaxed_in": "r²SCAN", "starting_structure": "a calculated one from the Materials Project"}, "values": {"electron_mass_mₑ": 0.78, "electron_density_of_states_mass_mₑ": 4.9, "effective_density_of_conduction_states_at_300_K_per_cm3": 2.7e+20, "conduction_bottom_at": "Γ", "distance_to_the_next_conduction_band_eV": 0.0, "hole_mass_mₑ": 1.7, "hole_density_of_states_mass_mₑ": 6.0, "effective_density_of_valence_states_at_300_K_per_cm3": 3.6e+20, "valence_top_at": "near k = (0.13, 0, 0)", "distance_to_the_next_valence_band_eV": 0.0}, "ground_state": {"method": "r²SCAN", "program": "dft", "energy_above_hull_meV_per_atom": 0, "magnetic_order": "none"}, "notes_on_the_results": {"notes": ["The conduction band comes within 0.02 eV of its bottom at a point near k = (0.13, 0, 0) too.", "Three bands meet at the conduction bottom."]}, "run_times": {"this_property": ["r²SCAN single point with band energies, 4 runs (10 atoms, 4×4×4 k-mesh): from 3 s (bands at 2 k-points) to 11 s (bands at 106 k-points) on 4 vCPUs (AMD EPYC), summing to 28 s.", "r²SCAN single point with band energies, 3 runs (10 atoms, 4×4×4 k-mesh): from 5 s (bands at 221 k-points) to 7 s (bands at 320 k-points) on 16 vCPUs (AMD EPYC), summing to 19 s.", "BoltzTraP2, band interpolation and Boltzmann transport (10 atoms, 9 bands, 405 irreducible k-points): 15 s on 4 vCPUs (AMD EPYC).", "Together these used 7.9 vCPU-minutes."]}}